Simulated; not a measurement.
{"formula": "PbWO4", "space_group": "I4_1/a", "property": "the elastic constants, and the bulk, shear and Young's moduli", "method": {"name": "small strains, starting from the crystal as relaxed in PBEsol", "program": "our DFT code", "run_in": "PBEsol", "as_run": ["Our DFT code strained the relaxed crystal, in PBEsol."], "in_general": "The cell is strained slightly along each independent direction, its atoms are relaxed, and the elastic constants are read from the stresses, in the ground state's own method and magnetic order. The moduli are Hill's means for a dense polycrystal at 0 K. They say how a perfect crystal gives at first, and nothing of when it yields or breaks. Our DFT code, VASP or ABINIT gives the forces and stresses, and our own scripts fit the constants to them. Outside our DFT code they also relax the atoms, and they correct VASP's stress for its cutoff."}, "notes": ["Our DFT code strained the relaxed crystal, in PBEsol."], "values": {"bulk_modulus_in_GPa": 75, "shear_modulus_in_GPa": 25, "Young's_modulus_in_GPa": 68}, "structure": {"origin_choice": 2, "cell": {"a": 5.458, "c": 11.936}, "sites": [["Pb", "4a", 0, 0.25, 0.125], ["W", "4b", 0, 0.25, 0.625], ["O", "16f", 0.1443, 0.018, 0.7081]], "relaxed_in": "PBEsol", "starting_structure": "a measured one from the Crystallography Open Database"}, "notes_on_the_results": {"notes": ["Elastic constants in GPa (atoms relaxed under strains of about 1%, x along a and y in the plane of a and b): C₁₁ = 114, C₁₂ = 71.6, C₁₃ = 53.4, C₃₃ = 95.4, C₄₄ = 23.6, C₆₆ = 40.6, C₁₆ = −13.1.", "A polycrystal, by Hill's mean: bulk modulus 74.6 GPa, shear modulus 25.4 GPa, Young's modulus 68.4 GPa, Poisson's ratio 0.35."]}, "run_times": {"this_calculation": ["Our DFT code, PBEsol relaxation in a fixed cell for the elastic constants, 4 runs (12 atoms, 128 k-points, 6 steps): 19 to 72 s each on 16 vCPUs, summing to 2.4 min.", "Our DFT code, PBEsol relaxation in a fixed cell for the elastic constants (12 atoms, 128 k-points, 1 step): 5 s on 4 vCPUs (Intel Xeon).", "Together these used 38 vCPU-minutes."]}}